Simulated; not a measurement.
{"property": "capture of carriers at a defect's level", "host": "wurtzite GaN", "formula": "GaN", "space_group": "P6_3mc", "defect": "F on a site of N next to F on a site of N", "symbol": "F_N–F_N", "level": "(+1/0)", "method": "Every value is calculated by DFT, and not measured, in our plane-wave PAW DFT code. Each is under its method's name: the screened hybrid HSE06; DD-r²SCAN, which is r²SCAN with a share of 1/ε∞ = 0.184 of unscreened exact exchange; the middle-range hybrid HISS; or plain r²SCAN, whose gap is too narrow. The cell has 156 sites, on r²SCAN's lattice, with one mean-value k-point and smooth cutoffs centred on 510 eV (HSE06 and HISS) and 570 eV (DD-r²SCAN and r²SCAN). Each charge's start came from a search of many sites, shapes and spins in r²SCAN and HSE06, on an earlier build. HSE06 relaxed those starts. To find two states that a downhill path joins, one charge's structure is then given the other charge and relaxed. Each method relaxed both states at those spins, and followed each along the line through the minima, with closed shells kept unpolarised. Lower electronic states were searched for at both minima's structures, and not at the other points. The points take a looser SCF tolerance than the default, which moved a test's energy by under 0.2 meV. Where the carrier leaves its orbital on the defect, the difference of the two curves is extended as a straight line. Levels have Kumagai and Oba's correction (Phys. Rev. B 89, 195205), and count from that method's own band edges. The ions beyond the cell are added, as a second vibration that a point charge displaces, to the relaxation energies, Huang–Rhys factors, light, barriers and cross-sections. Cross-sections follow Alkauskas, Yan and Van de Walle (Phys. Rev. B 90, 075202), on each method's anharmonic curves. All take HSE06's electron–phonon coupling with the bands within 26 meV of the edge, uncorrected for the cell's charge, and a point charge's Sommerfeld factor at HSE06's harmonic mean mass. That analysis is by our own code. There is no spin–orbit coupling, dispersion term, vibrational entropy or narrowing of the gap by vibrations.", "lab_check": {"result": "This kind missed most of the marks that were set before it was compared with measurements. Only its levels passed. The figures are HSE06's, mostly for Si, Ge and GaN, and no gate oxide or silicon nitride was checked.", "levels": "Passed in HSE06 and DD-r²SCAN, and missed in the other two. 55 of 57 were found, and missed by 0.13 eV on average (10% of the gap), and by up to 0.67. DD-r²SCAN's missed by 0.13, HISS's by 0.18 and r²SCAN's by 0.28. Differences within a host missed by 0.14 eV, which is 90% of their mean size, though those over 0.2 eV had the right sign in 93% of pairs. The only three in oxides (Ga₂O₃ and ZnO) were all about 0.4 eV too shallow (34 to 71% of their depth). HSE06's gaps of GaN and AlN are 8% too narrow, and the other hybrids' 5 to 16% too wide. Oxides' gaps may be further off.", "relaxation_energies": "Missed. 20 were too large by 0.17 eV on average (53% of the measured mean), as an offset and not a factor, and the other hybrids' were larger still. In GaN about 0.07 eV of that comes from how the measured ones are defined. Changes within a host were good to 28%, and those over 0.1 eV had the right sign in 96% of pairs. Ten phonon energies were 37% too low, largely as they leave out the ions beyond the cell.", "light": "Missed. All 16 energies were too low, by 0.45 eV on average (17%; DD-r²SCAN's missed by 12% and HISS's by 11%) and by up to 1.3 in ZnO, though changes over 0.2 eV within a host all had the right sign. Ten widths in GaN were within 11% on average, but their order was unreliable.", "cross_sections": "Missed badly. 30 of 44 got a value. The 16 that release under three times their relaxation energy were off by a median factor of 10, and by up to 10⁵. The other 14 were off by a median factor of about 6,000, and by up to 10¹⁰ or more, nearly all too low, as were all 7 at attractive centres.", "barriers": "Missed. The cross-sections' own had a value for only 11, which missed by 0.02 eV on average, or as much as their size. Of the 16 classical barriers on the curves, 8 were under 0.1 eV, and the rest were 0.12 to 2.3 eV. So a high barrier or a small cross-section here doesn't show that the real capture is slow."}, "known_error": "A random sample, of 69 levels of 25 defects, was repeated in HSE06 in a cell about twice as large, at one k-point. In gaps over 2 eV the levels moved by 0.3% of the gap on average, the relaxation energies by 1.5% of their mean and the barriers by 5% of theirs. In narrower gaps those were 1.3%, 7% and 27%, the last mostly in a few cases. Cross-sections typically moved under twofold, but at worst by over 10⁵ (in Ge). By the later, fuller set of those repeats, about one in nine distances between the minima, and one in seven Huang–Rhys factors, moved by 10% or more. Searching 26 crossings in all coordinates changed their barriers by about 20% of their mean, and lowered 5 by over 0.1 eV. In a small cell, VASP's HSE06 repeated 172 sums of the two relaxation energies to 0.3% of their mean in the wider gaps, and to 0.5% in the narrower. In one more it ended in another electronic state, and was 55% higher. A barrier that rests on an extended curve is rough. Searching 61 defects again, with three times the random moves, found a lower state at 7 of their 183 stable charges (4%).", "definitions": "Q is the mass-weighted distance along the straight line from the higher charge's minimum (x = 0) to the lower's (x = 1). A charge's relaxation energy is its energy at the other's structure above its own minimum. Its phonon energy is from the cell's curvature along Q about that minimum, and its Huang–Rhys factor counts the phonons in its relaxation. A barrier on the curves is the least classical energy at which the two states meet, with the carrier at its band's edge. Tunnelling or a crossing off the line can make a real activation energy far lower, and a repulsive centre's field adds to it. Marcus's is (released − λ)²/4λ, for the mean relaxation energy λ, where the two are within twofold. A capture is inverted if it releases more than the final charge's relaxation energy. Light's energies are vertical ones, between the level and that band's edge. They're given where they lie in the gap and both charges keep the carrier on the defect, and don't show that it glows. A width is at half height, for a Gaussian. It takes one vibration along the line for all those in the cell, and so is narrower than they would give wherever soft and stiff ones both take part. A cross-section is for direct capture by many phonons alone, into one final structure, and is the coefficient over √(3kT/m), with the density-of-states mass. It leaves out capture through excited or hydrogen-like states, other vibrations, Auger capture and light, so a real one can be far larger. The carrier is taken to be in its band, though many oxides trap holes by themselves. A host's atom between the sites, with an empty site beside it, has sometimes just swung aside by about 1 Å, with its bonds whole. A small v is a vacancy.", "notes_with_values_in_HSE06_unless_they_name_another_method": ["Some of these results are doubtful; see the notes after them."], "band_gap_eV": {"HSE06": 3.21, "DD-r²SCAN": 3.69, "HISS": 4.06, "r²SCAN": 2.36}, "level_above_valence_band_eV": {"HSE06": 2.55, "DD-r²SCAN": 2.82, "HISS": 3.0, "r²SCAN": 1.99}, "distance_between_the_minima_u½Å": {"HSE06": 3.21, "DD-r²SCAN": 3.27, "HISS": 3.46, "r²SCAN": 3.17}, "longest_move_of_an_atom_Å": {"HSE06": 0.24, "DD-r²SCAN": 0.25, "HISS": 0.27, "r²SCAN": 0.23}, "part_of_each_relaxation_energy_from_ions_beyond_the_cell_eV": 0.14, "states": [{"charge": 1, "net_spin_μB": 1, "structure_in_HSE06": "One F lies between the sites, with 3 Ga at 1.87 to 2.24 Å and 1 F at 2.22 Å. One F lies 0.69 Å from a 4-fold site of N, with 3 Ga at 1.94 to 2.27 Å and 1 F at 2.22 Å. A 4-fold site of N is empty, 1.83 Å from the F and 3.82 Å from the F. Those two atoms are 2.22 Å apart. Of the host's other atoms, these have drawn together: Ga–Ga from 3.18 to 2.51 Å.", "relaxation_energy_eV": {"HSE06": 0.74, "DD-r²SCAN": 0.77, "HISS": 0.84, "r²SCAN": 0.68}, "phonon_energy_meV": {"HSE06": 21, "DD-r²SCAN": 21, "HISS": 21, "r²SCAN": 20}, "Huang_Rhys_factor": {"HSE06": 30.0, "DD-r²SCAN": 31.0, "HISS": 35.0, "r²SCAN": 28.0}}, {"charge": 0, "net_spin_μB": 0, "structure_in_HSE06": "One F lies between the sites, with 3 Ga at 1.88 to 2.35 Å and 1 F at 2.20 Å. One F lies 0.79 Å from a 4-fold site of N, with 3 Ga at 1.94 to 2.28 Å and 1 F at 2.20 Å. A 4-fold site of N is empty, 1.99 Å from the F and 3.91 Å from the F. Those two atoms are 2.20 Å apart.", "relaxation_energy_eV": {"HSE06": 0.77, "DD-r²SCAN": 0.81, "HISS": 0.9, "r²SCAN": 0.7}, "phonon_energy_meV": {"HSE06": 25, "DD-r²SCAN": 26, "HISS": 26, "r²SCAN": 25}, "Huang_Rhys_factor": {"HSE06": 26.0, "DD-r²SCAN": 28.0, "HISS": 31.0, "r²SCAN": 24.0}}], "electron_capture": {"reaction": "F_N–F_N(+1) + e⁻ → F_N–F_N(0)", "centre": "attractive", "energy_released_eV": {"HSE06": 0.66, "DD-r²SCAN": 0.87, "HISS": 1.06, "r²SCAN": 0.38}, "barrier_on_the_curves_eV": {"HSE06": 0.0, "DD-r²SCAN": 0.0, "HISS": 0.01, "r²SCAN": 0.04}, "Marcus's_barrier_eV": {"HSE06": 0.0, "DD-r²SCAN": 0.0, "HISS": 0.01, "r²SCAN": 0.04}, "emitted_light_eV": {"DD-r²SCAN": 0.06, "HISS": 0.16}, "absorbed_light_that_frees_the_carrier_eV": {"HSE06": 1.4, "DD-r²SCAN": 1.64, "HISS": 1.9, "r²SCAN": 1.06}, "direct_multiphonon_cross_section_at_300_K_cm²": {"HSE06": 5.4e-14, "DD-r²SCAN": 7.5e-14, "HISS": 6.9e-14, "r²SCAN": 1.1e-14}, "its_range_among_the_hybrids_in_decades": 0.1, "in_HSE06": {"coupling_eV_per_u½Å": 0.027, "coupling_taken_at": "F_N–F_N(0)", "Sommerfeld_factor_at_300_K": 7.4, "coefficient_at_300_K_cm³_per_s": 1.4e-06, "cross_section_cm²": {"150 K": 1.3e-13, "450 K": 3.2e-14}, "its_activation_energy_near_300_K_eV": -0.03}}, "hole_capture": {"reaction": "F_N–F_N(0) + h⁺ → F_N–F_N(+1)", "centre": "neutral", "energy_released_eV": {"HSE06": 2.55, "DD-r²SCAN": 2.82, "HISS": 3.0, "r²SCAN": 1.99}, "barrier_on_the_curves_eV": {"HISS": "over 2.5"}, "Marcus's_barrier_eV": {"HSE06": 1.07, "DD-r²SCAN": 1.31, "HISS": 1.31, "r²SCAN": 0.61}, "emitted_light_eV": {"HSE06": 1.82, "DD-r²SCAN": 2.05, "HISS": 2.16, "r²SCAN": 1.31}, "its_width_at_0_K_eV": {"HSE06": 0.38, "DD-r²SCAN": 0.38, "HISS": 0.39, "r²SCAN": 0.36}, "absorbed_light_that_frees_the_carrier_eV": {"DD-r²SCAN": 3.63, "HISS": 3.9}, "doubts_on_the_cross_section": "In HSE06 the capture releases over three times its relaxation energy, where one vibration gives far too little, and other routes usually take over.", "direct_multiphonon_cross_section_at_300_K_cm²": {"HSE06": "under 1e-24", "DD-r²SCAN": "under 1e-24", "HISS": "under 1e-24", "r²SCAN": 1.2e-21}, "in_HSE06": {"coupling_eV_per_u½Å": 0.016, "coupling_taken_at": "F_N–F_N(+1)", "Sommerfeld_factor_at_300_K": 1.0}}, "agreement_between_methods": {"the_level_lies": {"in the gap's upper half": "HSE06, DD-r²SCAN, HISS and r²SCAN"}, "the_lower_barrier_on_the_curves_is": {"the electron's": "HSE06, DD-r²SCAN, HISS and r²SCAN"}, "the_electron's_capture_is": {"not inverted": "HSE06 and r²SCAN", "inverted": "DD-r²SCAN and HISS"}, "the_hole's_capture_is": {"inverted": "HSE06, DD-r²SCAN, HISS and r²SCAN"}, "range_of_λ_among_the_hybrids_as_percent_of_its_mean": 14}, "atoms_in_HSE06": {"orbital_that_takes_the_carrier": "By Löwdin's projections at x = 0.5 and one k-point, which can make like atoms differ, it has 19% on Ga2 (mostly p), 16% on Ga1 (mostly p), 15% on Ga5 (mostly p), 7% on Ga3 (mostly p) and 6% on N5 (mostly p), and 6% on the half of the atoms that is furthest from the defect.", "bonds_and_near_distances_that_change_most_Å_from_+1_to_0": ["Ga5–Ga2 3.090 → 2.681", "Ga5–N2 1.959 → 2.072", "Ga7–F1 2.113 → 2.037", "Ga1–Ga3 2.513 → 2.439", "Ga2–N3 1.986 → 2.054", "Ga2–N4 1.953 → 2.015"], "columns": "atom | place at x = 0, in Å from the defect's middle | move to x = 1, in Å | moments at x = 0 and 1, in μB | Bader charges likewise", "nearest_atoms": ["F1 | -0.31 0.04 0.34 | 0.16 0.09 0.14 | 0.02 0.00 | -0.83 -0.83", "F2 | 1.06 1.65 -0.31 | 0.01 0.09 -0.07 | 0.00 0.00 | -0.82 -0.82", "Ga1 | 0.75 -1.43 0.81 | 0.00 -0.05 0.06 | 0.15 0.00 | 1.22 1.10", "Ga2 | -0.85 -1.69 -1.94 | -0.11 0.07 0.12 | 0.20 0.00 | 1.23 1.08", "Ga3 | -0.67 -3.49 0.63 | 0.06 0.00 0.06 | 0.07 0.00 | 1.18 1.22", "Ga4 | 2.67 2.15 0.67 | 0.00 0.01 0.00 | 0.00 0.00 | 1.74 1.74", "Ga5 | -2.41 -0.72 0.55 | 0.12 -0.10 -0.18 | 0.12 0.00 | 1.51 1.27", "Ga6 | 0.85 1.09 -2.23 | -0.01 0.00 -0.01 | 0.00 0.00 | 1.75 1.74", "Ga7 | -0.96 2.03 0.64 | 0.01 -0.03 0.00 | 0.00 0.00 | 1.77 1.78", "N1 | -2.48 1.12 -0.07 | 0.03 -0.01 -0.02 | 0.01 0.00 | -1.66 -1.67", "N2 | -2.33 -0.79 2.50 | 0.02 -0.02 -0.06 | 0.00 0.00 | -1.66 -1.66", "N3 | 0.80 -0.78 -2.57 | -0.03 0.00 0.02 | 0.01 0.00 | -1.66 -1.65", "N4 | -0.74 -3.52 -2.62 | -0.01 0.05 0.03 | 0.02 0.00 | -1.67 -1.67", "N5 | -2.39 -0.75 -2.66 | -0.06 0.03 -0.07 | 0.07 0.00 | -1.67 -1.69"]}, "curves_in_HSE06": {"columns": "x | Q in u½Å | the cell's energy in eV above its own minimum, of F_N–F_N(+1) | of F_N–F_N(0). Brackets mark a point that the curve leaves out, as one charge's electrons are changing their state there or before it, and a dash one that wasn't obtained.", "points": ["-2.97 | -9.53 | 3.580 | –", "-1.72 | -5.53 | 1.268 | –", "-1.09 | -3.48 | 0.579 | (1.815)", "-0.50 | -1.60 | 0.129 | (1.213)", "0.00 | 0.00 | 0.000 | 0.630", "0.25 | 0.80 | 0.035 | 0.376", "0.50 | 1.60 | 0.142 | 0.177", "0.75 | 2.40 | 0.327 | 0.047", "1.00 | 3.21 | 0.595 | 0.000", "1.44 | 4.61 | 1.294 | 0.168", "1.81 | 5.81 | 2.168 | 0.635", "2.17 | 6.95 | 3.303 | 1.441", "2.50 | 8.03 | 4.774 | 2.654"]}, "host_crystal": {"primitive_cell_Å": ["3.1839 0.0000 0.0000", "-1.5920 2.7574 0.0000", "0.0000 0.0000 5.1846"], "supercell_matrix": [[3, -1, 1], [-2, -3, 2], [1, -2, -2]], "nearest_image_Å": 12.6, "means_over_directions_in_r²SCAN": {"optical_permittivity": 5.43, "static_permittivity": 9.95, "mean_longitudinal_optical_phonon_meV": 91}, "masses_of_one_band_and_valley_in_HSE06": {"electron": {"density_of_states": 0.2, "harmonic_mean": 0.2}, "hole": {"density_of_states": 1.4, "harmonic_mean": 0.51}}}, "notes_on_the_results": {"notes_with_values_in_HSE06_unless_they_name_another_method": ["In F_N–F_N(+1), F has left its site.", "F_N–F_N(+1) is never the lowest charge (a negative U), by at least 0.23 eV: +2 and 0 are equal at 2.59 eV from the valence band's edge.", "This F_N–F_N(0) lies 0.20 eV above the lowest that was found at that charge, and so is metastable. The level between the two charges' lowest states is at 2.35 eV from the valence band's edge.", "In F_N–F_N(0), F has left its site."]}, "run_times": ["HSE06 relaxation and search for lower electronic states in our DFT code, 4 runs (156 atoms): 20 to 30 s each on one H100.", "HSE06 in our DFT code: both charges' relaxations, the points of both curves, and the searches for lower electronic states (156 atoms): 227 s on one H100.", "HSE06 relaxation of the perfect supercell, and band edges in the primitive cell, in our DFT code (156 atoms): 16 s on one H200.", "HSE06 electron–phonon couplings with the band edges in our DFT code (156 atoms): 128 s on one H100.", "DD-r²SCAN in our DFT code: both charges' relaxations, the points of both curves, and the searches for lower electronic states (156 atoms): 237 s on one H100.", "DD-r²SCAN relaxation of the perfect supercell, and band edges in the primitive cell, in our DFT code (156 atoms): 23 s on one H200.", "HISS in our DFT code: both charges' relaxations, the points of both curves, and the searches for lower electronic states (156 atoms): 221 s on one H100.", "HISS relaxation of the perfect supercell, and band edges in the primitive cell, in our DFT code (156 atoms): 27 s on one H200.", "r²SCAN in our DFT code: both charges' relaxations, the points of both curves, and the searches for lower electronic states (156 atoms): 999 s on 32 vCPUs (AMD EPYC 9755).", "r²SCAN relaxation of the perfect supercell, and band edges in the primitive cell, in our DFT code (156 atoms): 24 s on 32 vCPUs (AMD EPYC)."]}